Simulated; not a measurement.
{"formula": "Rb2Pb2Ge2O7", "space_group": "P-3m1", "property": "effective masses", "method": {"name": "r²SCAN without spin–orbit coupling or phonons, as the bare bands' conductivity masses, averaged over each edge's carriers at 300 K", "program": "The DFT code and BoltzTraP2 26.3.1", "known_error": "We have no test on bands as narrow as its holes', whose masses depend strongly on the functional, and whose real carriers often hop as small polarons, while in our tests the electrons' masses of 12 semiconductors were 8% off HSE06's."}, "notes": ["A carrier's mass is the harmonic mean over directions.", "The distance to the next band is the least at one k-point, among the states within 0.1 eV of the edge.", "Spin–orbit coupling on its heavy atoms can change the masses markedly.", "Coordinates of k are in the reciprocal axes of the conventional cell.", "The remaining notes are on the crystal's structure and ground state.", "The gap in r²SCAN is typically 20 to 30% too narrow, by our tests."], "structure": {"cell": {"a": 5.859, "c": 8.13}, "sites": [["Rb", "2d", "1/3", "2/3", 0.4134], ["Pb", "2d", "1/3", "2/3", 0.8822], ["Ge", "2c", 0, 0, 0.2188], ["O", "1a", 0, 0, 0], ["O", "6i", 0.1634, 0.8366, 0.7143]], "relaxed_in": "r²SCAN", "starting_structure": "a calculated one, made by putting other elements into a structure from the Materials Project or the Crystallography Open Database and relaxing it with the learned potential PET-OMat"}, "values": {"electron_mass_mₑ": 0.62, "electron_masses_by_direction_mₑ": {"in the ab plane": 0.49, "along c": 1.3}, "electron_density_of_states_mass_mₑ": 1.0, "effective_density_of_conduction_states_at_300_K_per_cm3": 2.6e+19, "conduction_bottom_at": "K", "distance_to_the_next_conduction_band_eV": 1.6, "hole_mass_mₑ": 3.5, "hole_masses_by_direction_mₑ": {"in the ab plane": 3.5, "along c": 3.7}, "hole_density_of_states_mass_mₑ": 9.9, "effective_density_of_valence_states_at_300_K_per_cm3": 7.8e+20, "valence_top_at": "near k = (0.16, 0.16, 0)", "distance_to_the_next_valence_band_eV": 0.1}, "ground_state": {"method": "r²SCAN", "program": "dft", "energy_above_hull_meV_per_atom": 0, "magnetic_order": "none"}, "run_times": {"this_property": ["r²SCAN single point with band energies, 2 runs (13 atoms, 48 k-points): 9 s (bands at 1 k-point) and 26 s (bands at 31 k-points) on 4 vCPUs (Intel Xeon).", "r²SCAN single point with band energies, 4 runs (13 atoms, 48 k-points): from 7 s (bands at 175 k-points) to 20 s (bands at 320 k-points) on 16 vCPUs, summing to 54 s.", "BoltzTraP2, band interpolation and Boltzmann transport (13 atoms, 5 bands, 372 irreducible k-points): 4 s on 4 vCPUs (AMD EPYC).", "Together these used 17 vCPU-minutes."]}}